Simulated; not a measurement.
{"formula": "PdZrF6", "space_group": "Fm-3m", "property": "Bader charges", "method": {"name": "r²SCAN, with Bader's analysis of the density", "program": "our DFT code", "known_error": "In our tests on over 100 crystals, our DFT code's and VASP's mean charges of an element differed by 0.01 e in the median, and by about 0.3 e at most, in perchlorates, where our DFT code's match a calculation with all the electrons."}, "notes": ["A Bader charge is not an oxidation state: in a salt it's usually smaller, and in an alloy it also counts how the atoms share the space.", "Our own script averages the atoms' charges, and gives any maximum of the density on a bond between two like atoms of a non-metal or metalloid to those atoms.", "The remaining notes are on the crystal's structure and ground state.", "r²SCAN can choose the wrong magnetic order, or give one to a crystal that really has none."], "caution": "The crystal's structure or ground state is in some doubt; see the notes after the results.", "structure": {"cell": {"a": 8.348}, "sites": [["Pd", "4a", 0, 0, 0], ["Zr", "4b", 0.5, 0.5, 0.5], ["F", "24e", 0.2591, 0, 0]], "relaxed_in": "r²SCAN", "starting_structure": "a calculated one from the Alexandria database"}, "values": {"mean_charges_e": {"Pd": 1.44, "Zr": 2.9, "F": -0.72}, "mean_basin_volumes_Å3": {"Pd": 15.0, "Zr": 9.9, "F": 16.5}}, "ground_state": {"method": "r²SCAN", "program": "our DFT code", "energy_above_hull_meV_per_atom": 46, "magnetic_order": "antiferromagnetic"}, "notes_on_the_results": {"notes": ["The basins leave out 15% of the cell, where the density is under 0.001 electrons per bohr³.", "The remaining notes are on the crystal's structure and ground state.", "Another structure of this formula, one from the Materials Project in space group R-3, lies 6 meV per atom below the crystal.", "Without a U, the gap in r²SCAN of a compound with moments on an open d shell can be several times too narrow."]}, "run_times": {"this_property": ["Our DFT code, r²SCAN single point with Bader charges (16 atoms, 256 k-points, spin-polarised): 19 s on 16 vCPUs (AMD EPYC)."]}}